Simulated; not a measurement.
{"material": "amorphous Ti₇₂Ta₂₈ oxide", "family": "optical oxide films and glasses", "design": {"base": "Ti", "second": "Ta", "second_percent": 28, "third": null, "third_percent": 0, "fourth": null, "fourth_percent": 0}, "nominal_atomic_percent": {"O": 68.15, "Ta": 8.92, "Ti": 22.93}, "method": "One cell of this glass, which learned potentials quenched from the melt and DFT then relaxed. One cell's values scatter about the glass's. Springs kept the hot anions from pairing. So fast a quench leaves more disorder than a real glass has, and the composition may really crystallise or unmix. VASP then calculated the cells in r²SCAN+rVV10 at one k-point, without spin. A cell counts as relaxed if no force is over 0.15 eV/Å. A learned potential proposes how the ions follow a strain or a field, and directions in which it slides are pinned. That can leave one cell's modulus a fifth too high. The moduli are Voigt's averages, an upper bound. Neighbours are counted within 1.32 times the cation's usual distance to its three nearest anions, and their means are over the cations. The mean bond length averages each kind of bond's median. The formation energy is from the elements' crystals and molecules, whose runs had their own cutoff and k-meshes, with no correction. The electrons' responses are plain r²SCAN's. The spectrum is of independent electrons on a finer mesh, with the empty bands raised by HSE06's shift. Tauc's line is fitted where α is 30,000 to 200,000 per cm, and no gap is given where it ends well below the cells' lowest transitions. The index is at 633 nm, from ε∞ in a finite field, with that spectrum's dispersion.", "check_against_measurements": {"summary": "Against measurements on dense films and bulk glasses of oxides and oxynitrides, this method's mean error, and its root-mean-square error in a change, were: density 1% low and 5% (45 cases); Young's modulus 18% low and 21% (29 cases); index 1% high and 3% (34 cases); dielectric constant κ 3% low and 37% (76 cases); Tauc gap 13% low and 23% (31 cases, and 1 with no value). Over amorphous materials of all sorts, they were 1% high and 2% for 50 bond lengths, and 1% high and 13% for 53 coordination numbers. No formation energy or thermal conductivity was compared.", "properties": {"density": {"bar": "met", "least_change_taken_as_resolved": "12%"}, "Young's modulus": {"bar": "missed, with an error in a change of 21% (23% among films), against a bar of 11% and 64% for predicting no change", "least_change_taken_as_resolved": "26%"}, "refractive index": {"bar": "missed, with an error in a change of 4.1% among films, against a bar of 3.5% and 19% for predicting no change", "least_change_taken_as_resolved": "7%"}, "dielectric constant κ": {"bar": "missed, with an error in a change of 37% (45% among films), against a bar of 15% and 90% for predicting no change", "least_change_taken_as_resolved": "57%"}, "Tauc gap": {"bar": "missed, with an error in a change of 23%, against a bar of 9% and 39% for predicting no change", "least_change_taken_as_resolved": "26%"}, "mean bond length": {"bar": "missed, with an error in a change of 2.7% among films, against a bar of 2% and 22% for predicting no change", "least_change_taken_as_resolved": "4%"}, "mean coordination number": {"bar": "missed, with an error in a change of 13% (15% among films), against a bar of 10% and 69% for predicting no change", "least_change_taken_as_resolved": "17%"}}}, "atoms_in_the_cell": {"O": 66, "Ta": 8, "Ti": 23}, "density_g_per_cm3": 5.166, "youngs_modulus_gpa": 88.971, "mean_coordination": 5.613, "mean_bond_length_angstrom": 1.957, "formation_energy_ev_per_atom": -3.212, "static_dielectric_constant": 32.962, "refractive_index": 2.34, "tauc_gap_ev": 4.167, "bulk_modulus_gpa": 87.308, "shear_modulus_gpa": 33.444, "electronic_dielectric_constant": 5.167, "hse06_gap_between_levels_at_gamma_ev": 4.166, "failures": [], "structure_from_the_learned_potential": {"cubic_cell_side_angstrom": 10.488, "positions_angstrom": {"O": [[5.366, 1.082, 9.195], [6.867, 5.98, 6.056], [3.752, 2.068, 6.543], [6.893, 7.169, 3.899], [9.048, 4.196, 5.542], [2.282, 10.19, 3.805], [2.811, 2.975, 0.299], [0.409, 5.919, 6.904], [9.04, 5.86, 2.164], [8.308, 9.448, 3.356], [8.144, 1.654, 9.805], [6.357, 6.155, 9.65], [8.394, 10.406, 7.924], [2.394, 5.428, 1.091], [3.155, 5.888, 6.304], [4.155, 9.261, 9.138], [3.692, 0.393, 1.551], [0.433, 3.349, 1.061], [6.269, 1.0, 6.609], [9.458, 1.318, 2.971], [9.476, 7.862, 7.825], [8.415, 5.034, 8.103], [4.28, 6.023, 3.23], [5.881, 1.501, 1.302], [10.281, 8.426, 2.385], [6.875, 1.054, 3.971], [4.628, 7.546, 0.774], [8.965, 7.007, 10.046], [5.191, 3.453, 10.26], [4.791, 3.448, 2.443], [9.576, 6.965, 4.826], [9.722, 9.561, 5.746], [4.271, 3.836, 4.996], [1.196, 6.306, 9.583], [6.999, 9.037, 5.832], [0.468, 10.252, 8.352], [10.334, 3.454, 3.808], [1.501, 8.006, 5.114], [5.5, 9.183, 2.695], [1.598, 3.678, 6.022], [2.004, 8.791, 0.065], [2.757, 0.887, 9.463], [2.329, 2.721, 3.213], [2.51, 4.37, 8.424], [4.375, 7.992, 4.92], [7.354, 7.645, 1.52], [5.169, 4.374, 7.552], [2.97, 10.035, 6.887], [4.385, 0.924, 4.339], [7.201, 3.02, 8.02], [9.904, 2.331, 7.854], [1.842, 5.411, 4.039], [1.062, 1.132, 5.867], [7.673, 4.159, 0.015], [7.711, 3.304, 2.621], [9.164, 9.817, 0.291], [6.816, 3.27, 5.175], [6.947, 8.913, 9.438], [6.28, 5.432, 1.717], [1.687, 8.028, 7.686], [2.586, 7.873, 2.464], [3.625, 6.684, 9.243], [0.861, 0.439, 1.67], [5.377, 7.571, 7.453], [8.802, 1.383, 5.611], [10.343, 4.323, 9.485]], "Ta": [[5.358, 7.868, 9.286], [9.942, 6.09, 8.687], [2.29, 9.694, 8.735], [8.743, 7.418, 3.183], [8.509, 2.708, 4.204], [2.864, 7.095, 4.244], [4.144, 1.655, 0.065], [0.699, 2.287, 2.476]], "Ti": [[6.948, 1.125, 8.392], [1.663, 4.307, 10.291], [6.326, 3.482, 1.47], [7.485, 4.449, 6.494], [5.409, 0.411, 2.792], [5.972, 7.572, 5.734], [2.389, 6.36, 7.896], [7.962, 10.26, 5.007], [7.832, 5.973, 0.746], [5.703, 7.194, 2.395], [3.537, 4.222, 3.428], [3.422, 3.933, 6.818], [10.482, 7.976, 6.154], [9.606, 10.058, 1.982], [5.38, 2.021, 5.453], [8.721, 9.075, 9.16], [2.291, 9.753, 2.133], [6.139, 4.424, 9.086], [0.514, 4.72, 5.274], [8.861, 3.126, 9.123], [2.793, 7.108, 0.477], [2.742, 0.613, 5.536], [10.152, 0.772, 7.004]]}}, "structure_relaxed_by_dft": {"cubic_cell_side_angstrom": 10.503, "positions_angstrom": {"O": [[5.39, 1.024, 9.294], [6.929, 6.007, 6.036], [3.698, 2.096, 6.534], [6.92, 7.181, 3.89], [9.059, 4.172, 5.585], [2.265, 10.223, 3.814], [2.828, 2.997, 0.269], [0.415, 5.939, 6.904], [9.064, 5.866, 2.144], [8.314, 9.442, 3.315], [8.149, 1.65, 9.867], [6.372, 6.157, 9.671], [8.398, 10.435, 7.926], [2.391, 5.444, 1.101], [3.168, 5.893, 6.315], [4.141, 9.221, 9.088], [3.704, 0.397, 1.59], [0.426, 3.352, 1.058], [6.199, 1.056, 6.69], [9.484, 1.296, 3.022], [9.494, 7.871, 7.815], [8.406, 5.058, 8.124], [4.287, 6.042, 3.225], [5.901, 1.525, 1.357], [10.306, 8.437, 2.383], [6.885, 1.055, 4.007], [4.654, 7.571, 0.769], [9.004, 7.015, 10.044], [5.227, 3.449, 10.272], [4.772, 3.484, 2.395], [9.625, 6.942, 4.803], [9.729, 9.549, 5.732], [4.272, 3.835, 4.979], [1.211, 6.3, 9.592], [6.972, 9.106, 5.807], [0.422, 10.235, 8.382], [10.332, 3.463, 3.809], [1.528, 8.038, 5.137], [5.518, 9.186, 2.711], [1.579, 3.704, 6.014], [2.018, 8.804, 0.062], [2.786, 0.862, 9.524], [2.32, 2.721, 3.225], [2.518, 4.384, 8.419], [4.394, 7.979, 4.939], [7.377, 7.655, 1.511], [5.212, 4.354, 7.522], [2.928, 10.093, 6.9], [4.387, 0.925, 4.352], [7.227, 3.012, 8.074], [9.903, 2.319, 7.886], [1.851, 5.442, 4.036], [1.009, 1.14, 5.851], [7.694, 4.173, 0.027], [7.714, 3.303, 2.657], [9.187, 9.809, 0.281], [6.82, 3.269, 5.211], [6.978, 8.939, 9.437], [6.303, 5.444, 1.722], [1.699, 8.033, 7.713], [2.606, 7.907, 2.46], [3.657, 6.662, 9.272], [0.857, 0.447, 1.658], [5.442, 7.547, 7.467], [8.784, 1.366, 5.649], [10.365, 4.327, 9.47]], "Ta": [[5.394, 7.881, 9.308], [9.964, 6.085, 8.674], [2.278, 9.727, 8.742], [8.765, 7.421, 3.17], [8.514, 2.698, 4.242], [2.868, 7.115, 4.23], [4.17, 1.664, 0.115], [0.693, 2.289, 2.485]], "Ti": [[6.944, 1.111, 8.425], [1.652, 4.322, 10.32], [6.365, 3.517, 1.475], [7.482, 4.463, 6.519], [5.425, 0.409, 2.821], [5.999, 7.593, 5.742], [2.412, 6.378, 7.917], [8.014, 10.25, 4.971], [7.864, 6.011, 0.724], [5.707, 7.202, 2.399], [3.541, 4.23, 3.413], [3.406, 3.962, 6.815], [0.005, 7.97, 6.143], [9.629, 10.068, 1.973], [5.367, 2.037, 5.469], [8.768, 9.09, 9.146], [2.284, 9.779, 2.141], [6.136, 4.431, 9.086], [0.489, 4.733, 5.25], [8.861, 3.112, 9.177], [2.802, 7.122, 0.462], [2.701, 0.658, 5.54], [10.138, 0.77, 7.031]]}}, "run_times": ["melt and quench on the learned potential PET-MAD-S 1.6, 6 runs (97 to 104 atoms): 4,672 to 7,988 s each on 4 vCPUs (Intel Xeon).", "r²SCAN+rVV10 relaxation in VASP, 6 runs (97 to 104 atoms): 509 to 8,505 s each on 16 vCPUs (AMD EPYC, Intel Xeon).", "r²SCAN response to a field in VASP, 4 runs (97 to 104 atoms): 1,057 to 1,952 s each on 16 vCPUs (AMD EPYC, Intel Xeon).", "r²SCAN+rVV10 force constants in VASP, 4 runs (97 to 104 atoms): 527 to 894 s each on 16 vCPUs (Intel Xeon).", "r²SCAN+rVV10 elastic constants in VASP, 6 runs (97 to 104 atoms): 962 to 2,219 s each on 16 vCPUs (AMD EPYC, Intel Xeon).", "HSE06 levels in VASP, 4 runs (97 to 104 atoms): 216 to 333 s each on 16 vCPUs (AMD EPYC, Intel Xeon).", "r²SCAN optical spectrum in VASP, 4 runs (97 to 104 atoms): 519 to 1,307 s each on 16 vCPUs (AMD EPYC, Intel Xeon)."]}